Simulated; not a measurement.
{"formula": "RbNaPu2I8", "space_group": "P2/m", "property": "electric field gradients and quadrupole couplings", "method": {"name": "r²SCAN+U (U = 1 eV on Pu)", "program": "dft", "known_error": "In our tests on 74 crystals, none a known magnet or with a U, 83 quadrupole couplings lay typically 10% from the measured ones, but small ones can be far off, and in four salts with nearly degenerate d orbitals Fe's Mössbauer splittings were mostly 1.6 to 3 times too large."}, "notes": ["The gradients are for atoms at rest. Vzz is the tensor's principal value of largest size. A coupling is the size of eQVzz/h, for the isotope's tabulated quadrupole moment Q (Stone, IAEA, INDC(NDS)-0833, 2021). A site's number counts its element's sites in the structure's order.", "Spin–orbit coupling is left out, which can move the gradients at and beside Pu and I. In our tests it moved some heavy elements' by next to nothing, and Bi's in Bi₂Se₃ by over half.", "The gradients are those of the magnetic state, whose order, uneven filling of the orbitals or slight distortion can give a site a gradient or an asymmetry that the structure's symmetry forbids. Where it makes a site's atoms differ, the largest is given. An NQR line leaves out the hyperfine field of that order, which would split it.", "The remaining notes are on the crystal's structure and ground state.", "r²SCAN+U can choose the wrong magnetic order, or give one to a crystal that really has none."], "caution": "The crystal's structure or ground state is in some doubt; see the notes after the results.", "structure": {"cell": {"a": 7.479, "b": 9.587, "c": 7.908, "beta": 93.47}, "sites": [["Rb", "1a", 0, 0, 0], ["Na", "1b", 0, 0.5, 0], ["Pu", "2l", 0.5, 0.2565, 0.5], ["I", "2m", 0.2748, 0, 0.6278], ["I", "2n", 0.2654, 0.5, 0.6423], ["I", "4o", 0.2669, 0.2732, 0.1698]], "relaxed_in": "r²SCAN+U (U = 1 eV on Pu)", "starting_structure": "a calculated one from the Alexandria database"}, "values": {"sites": {"Rb": {"Vzz_1e21_V_per_m2": 2.84, "asymmetry": 0.04, "isotope": "87Rb", "quadrupole_coupling_size_MHz": 9.18, "highest_NQR_line_MHz": 4.59}, "Na": {"Vzz_1e21_V_per_m2": 0.74, "asymmetry": 0.55, "isotope": "23Na", "quadrupole_coupling_size_MHz": 1.87, "highest_NQR_line_MHz": 0.981}, "Pu": {"Vzz_1e21_V_per_m2": null}, "I1": {"Vzz_1e21_V_per_m2": -17.6, "asymmetry": 0.5, "Vzz_axis": "at 88° to its shortest bond (to Pu)", "isotope": "127I", "quadrupole_coupling_size_MHz": 293, "highest_NQR_line_MHz": 84.2}, "I2": {"Vzz_1e21_V_per_m2": -22.2, "asymmetry": 0.0, "Vzz_axis": "at 87° to its shortest bond (to Pu)", "isotope": "127I", "quadrupole_coupling_size_MHz": 370, "highest_NQR_line_MHz": 111}, "I3": {"Vzz_1e21_V_per_m2": 19.5, "asymmetry": 0.15, "Vzz_axis": "towards a neighbouring Pu", "isotope": "127I", "quadrupole_coupling_size_MHz": 325, "highest_NQR_line_MHz": 97.1}}}, "ground_state": {"method": "r²SCAN+U", "program": "dft", "energy_above_hull_meV_per_atom": 51, "magnetic_order": "ferromagnetic", "kind_of_order_is_decided_in_this_method": false}, "notes_on_the_results": {"notes": ["In 10²¹ V/m², Vzz comes out as −24.8 (asymmetry 0.79) at Pu. That isn't given as a value, since the f shell may be partly filled, and this calculation can't be relied on for which of its orbitals are filled.", "By Löwdin's projections, I1's p orbital along the axis of Vzz holds 1.84 electrons, and the two across it 1.73 each on average; I2's p orbital along the axis of Vzz holds 1.84 electrons, and the two across it 1.72 each on average; I3's p orbital along the axis of Vzz holds 1.73 electrons, and the two across it 1.86 each on average. These counts move charge from anions to cations, so they compare only between sites with like neighbours, and to about 0.03 electron. In our tests an imbalance of under 0.2 electron followed the gradient poorly.", "The remaining notes are on the crystal's structure and ground state.", "The ground state's moments on plutonium are the spins alone, without the orbital moments that spin–orbit coupling brings. The real moments on plutonium, and their order, may be quite different, or they may vanish.", "The magnetic order is undecided, since the lowest states are too close to rank with confidence.", "The gap depends on the order: in r²SCAN+U and on the same k-points, another state, with opposed spins and no net moment, has a gap that is 0.21 eV wider.", "The electrons with a U may settle in several states, and this is the lowest that a search found in this cell."]}, "run_times": {"this_property": ["r²SCAN+U single point with electric field gradients (12 atoms, 108 k-points, spin-polarised): 1.7 min on 16 vCPUs (Intel Xeon).", "r²SCAN+U single point (12 atoms, 108 k-points, spin-polarised): 94 s on 16 vCPUs (Intel Xeon).", "Together these used 53 vCPU-minutes."]}}